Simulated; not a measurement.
{"material": "amorphous InGaZnO₄", "defect": "interstitial Cu", "method": "These results are calculated by density functional theory, in the hybrid HSE06 unless a key names another functional. The film is modelled by 6 periodic cells, with no surface, which were chosen from 8 for a low energy and a wide gap. First the learned potential PET-MAD-S 1.6 quenched them from the melt at about 60 K/ps, with springs to keep hot anions from pairing. r²SCAN then aged each by keeping whichever of over 100 local disturbances lowered it, and r²SCAN+rVV10 relaxed it to zero stress. Plain r²SCAN then relaxed its atoms once more. Each site is a random hollow of a cell. The film only relaxes about the defect, and isn't melted or annealed with it, so an impurity that was there during growth may be bonded otherwise. The search can move the defect by a bond or more, and to another place at each charge. Our plane-wave PAW DFT code relaxed each charge at fixed volume and spin, first in r²SCAN (500 eV) from distorted starts and from the neighbouring charges' structures, and then in HSE06 (450 eV) from the best of those, at the k-point (¼, ¼, ¼), with Γ too for the band edges. Spin–orbit coupling and zero-point motion are left out. Charged cells have Kumagai and Oba's correction, and vertical levels that of Gake et al., both in our own code, with the film's dielectric constants from perturbation theory in r²SCAN, at Γ in one to three of its cells.", "known_error": "In our tests, mostly on vacancies, H and main-group guests in oxides and nitrides, a site's thermodynamic level in HSE06 moved by 0.05 eV in VASP at the same structures (root mean square), by 0.2 in a cell four times as large, and by 0.2 with 60% more starts, which moved a mean of six sites by 0.1. Most hardly moved, and a few by 1 eV or more. Those starts moved HSE06's vertical levels by 0.4 eV, and formation energies in both HSE06 and r²SCAN by 0.2, apart from two sites in Si₃N₄. Where we compared them, HSE06's gaps of such cells lay from about 1.5 eV under measured ones (SiO₂ and AlN) to about 1 over (Nb₂O₅), so whether a level near an edge is in a real film's gap isn't settled.", "check_against_measurements": "In HSE06, eleven vertical levels in amorphous oxides were 0.9 eV from measured absorption, photoemission and detrapping energies (root mean square), which misses our bar of 0.6, though an absorption also has the attraction that these leave out. The error in a change was 1.2 eV, against 2.1 for predicting none. HSE06's thermodynamic levels in two silicate glasses failed against redox potentials in melts: under 80% of pairs were in order, and changes were worse than predicting none. A melt compensates each charge and these cells don't, and the errors follow the defect's charge, by about 1 eV for each unit.", "definitions": "A level is the Fermi level at which two relaxed charges are equal in energy, whatever barrier lies between them. A vertical level keeps the atoms of its first charge, and has no attraction between electron and hole. Each method's edges are its own highest filled and lowest empty levels of the same cell with nothing added. They can be tail states, and they and the film's own traps can lie on the miscoordinated atoms that a fast quench leaves. U is the level at which a charge gains an electron less that at which it loses one. It is given only at sites where every carrier is on or beside the defect, and the spin on the Cu changes in both steps with no bond between anions made or broken, so its mean needn't be the difference of the mean levels. A carrier counts as spread if under about half of it lies in a sphere of 15 atoms' volume. So small a cell can't hold a shallow, hydrogen-like state. A state with no unpaired electron is spin-restricted. Each method has its own state of each charge, which is the lowest that it found, except that one with a spread carrier has to be 0.7 eV lower to count, and one with a carrier trapped elsewhere 0.5 eV. Charges that weren't tried can be lower, as the film itself can trap further carriers. A bond is any contact within 0.45 Å of the covalent radii's sum that no third atom bridges at over 80°. Formation energies have the Fermi level at the method's own valence edge, and exchange atoms with fcc Cu. They leave out what the glass itself gained, where undoing the defect shows a gain. If the Cu held all the change, its formal valence would be the charge. An atom's spin or share is that in its Voronoi cell.", "charges_tried": ["+3", "+2", "+1", "0", "−1"], "site": "3 of 6", "place_angstrom": [4.02, 4.31, 9.24], "the_host_cells_atoms_by_number_of_bonds_in_r2scan": {"Ga": {"4": 9, "5": 6}, "In": {"5": 5, "6": 10}, "O": {"3": 24, "4": 36}, "Zn": {"4": 10, "5": 5}}, "structure_before_relaxing_made_from_the_r2scan_host": {"lattice_angstrom": [[11.193, -0.262, -0.136], [-0.263, 10.803, -0.078], [-0.131, -0.079, 10.673]], "positions_angstrom": {"Ga1": [0.13, 7.38, 0.63], "Ga2": [2.57, 9.74, 6.59], "Ga3": [3.86, 1.04, 4.49], "Ga4": [5.54, 6.13, 0.78], "Ga5": [6.96, 1.76, 7.5], "Ga6": [9.32, 9.32, 11.38], "Ga7": [7.17, 3.53, 2.09], "Ga8": [4.3, 9.15, 3.38], "Ga9": [9.48, 0.46, 6.67], "Ga10": [1.56, 3.1, 3.45], "Ga11": [9.74, 8.74, 3.86], "Ga12": [3.21, 8.13, 0.65], "Ga13": [6.94, 7.1, 3.56], "Ga14": [5.36, 2.3, 10.32], "Ga15": [8.97, 8.47, 6.85], "In16": [2.09, 1.77, 6.79], "In17": [7.76, 2.2, 4.61], "In18": [4.68, 3.79, 7.03], "In19": [1.55, 6.71, 3.29], "In20": [4.29, 6.9, 5.77], "In21": [10.52, 3.91, 1.05], "In22": [4.56, 4.21, 3.6], "In23": [0.8, 10.43, 9.0], "In24": [10.08, 5.67, 8.34], "In25": [3.47, 1.12, 1.37], "In26": [7.38, 5.16, 6.05], "In27": [1.71, 4.87, 6.41], "In28": [4.36, 10.01, 8.98], "In29": [6.05, 9.75, 5.97], "In30": [10.47, 2.58, 8.89], "O31": [6.67, 5.79, 10.16], "O32": [5.87, 8.57, 9.52], "O33": [6.16, 5.68, 4.44], "O34": [0.9, 1.2, 2.87], "O35": [2.98, 0.22, 8.07], "O36": [9.38, 7.53, 10.98], "O37": [10.04, 7.03, 6.79], "O38": [8.85, 4.21, 4.88], "O39": [2.71, 8.86, 9.72], "O40": [5.22, -0.16, 4.45], "O41": [5.42, 5.82, 7.2], "O42": [2.51, 4.77, 2.8], "O43": [8.6, 4.72, 1.95], "O44": [3.66, 4.84, 5.39], "O45": [9.15, 9.92, 8.02], "O46": [8.77, 7.16, 3.83], "O47": [5.62, 4.69, 1.85], "O48": [3.22, 7.77, 4.12], "O49": [0.42, 6.83, 9.6], "O50": [-0.2, 3.56, 3.12], "O51": [3.35, 2.34, 3.22], "O52": [8.77, 1.85, 7.92], "O53": [-0.13, 6.12, 1.99], "O54": [9.45, 4.27, 9.84], "O55": [0.45, 5.91, 4.91], "O56": [8.03, 5.49, 7.95], "O57": [7.86, 10.2, 0.2], "O58": [9.86, 1.55, 5.19], "O59": [4.2, 8.91, 6.79], "O60": [9.37, 9.59, 5.44], "O61": [5.9, 2.95, 8.68], "O62": [3.92, 3.08, 0.32], "O63": [7.15, 2.77, 0.35], "O64": [11.04, 4.04, 7.35], "O65": [5.83, 8.32, 4.36], "O66": [7.58, 0.6, 5.98], "O67": [0.3, 1.29, 7.91], "O68": [6.65, 3.17, 6.26], "O69": [9.58, 9.92, 2.47], "O70": [3.78, 6.37, 0.36], "O71": [10.19, 1.86, 0.18], "O72": [6.25, 0.13, 8.1], "O73": [2.97, 10.47, 2.74], "O74": [1.63, 8.0, 1.54], "O75": [8.46, 1.89, 2.61], "O76": [1.28, 3.08, 5.32], "O77": [-0.26, 9.97, 10.75], "O78": [1.03, 9.05, 7.35], "O79": [1.89, 1.07, 10.51], "O80": [2.33, 6.77, 6.89], "O81": [4.07, 2.02, 6.03], "O82": [2.71, 3.54, 7.93], "O83": [0.37, 8.59, 4.12], "O84": [4.63, 8.82, 1.57], "O85": [7.16, 8.22, 7.02], "O86": [6.14, 2.79, 3.45], "O87": [6.78, 7.31, 1.72], "O88": [5.08, 0.62, 0.07], "O89": [1.14, 3.99, 0.0], "O90": [2.34, 0.1, 5.33], "Zn91": [9.83, 5.36, 3.58], "Zn92": [2.28, 2.82, 9.67], "Zn93": [7.39, 9.79, 8.87], "Zn94": [10.49, 3.36, 5.53], "Zn95": [0.44, 1.03, 1.0], "Zn96": [2.74, 4.76, 0.84], "Zn97": [8.29, 6.26, 0.84], "Zn98": [6.44, 6.92, 8.48], "Zn99": [6.34, 9.05, 0.74], "Zn100": [7.48, 4.16, 9.4], "Zn101": [1.2, 10.24, 3.52], "Zn102": [8.39, 1.27, 0.77], "Zn103": [10.22, 1.29, 3.25], "Zn104": [0.48, 7.66, 5.94], "Zn105": [1.86, 7.53, 8.55], "Cu106": [4.02, 4.31, 9.24]}}, "gap_in_hse06_ev": 2.7, "gap_in_r2scan_ev": 1.5, "levels": [{"charges": "+3/+2", "above_valence_edge_in_hse06_ev": 0.66, "below_conduction_edge_in_hse06_ev": 2.04, "above_valence_edge_in_r2scan_ev": 0.25}, {"charges": "+2/+1", "above_valence_edge_in_hse06_ev": 1.79, "below_conduction_edge_in_hse06_ev": 0.91, "above_valence_edge_in_r2scan_ev": 0.92}, {"charges": "+1/0", "above_valence_edge_in_hse06_ev": null, "below_conduction_edge_in_hse06_ev": null, "notes_on_hse06": ["Here there is no value, as a carrier is spread over the cell at charge 0."]}, {"charges": "0/−1", "above_valence_edge_in_hse06_ev": null, "below_conduction_edge_in_hse06_ev": null, "notes_on_hse06": ["Here there is no value, as a carrier is spread over the cell at charge 0 and −1."]}], "vertical_levels": [{"from_charge": "+3", "to_charge": "+2", "above_valence_edge_in_hse06_ev": 1.79, "below_conduction_edge_in_hse06_ev": 0.91}, {"from_charge": "+2", "to_charge": "+1", "above_valence_edge_in_hse06_ev": 3.09, "below_conduction_edge_in_hse06_ev": -0.39, "notes_on_hse06": ["Here it lies within the conduction band."]}, {"from_charge": "+1", "to_charge": "+2", "above_valence_edge_in_hse06_ev": -0.02, "below_conduction_edge_in_hse06_ev": 2.72, "notes_on_hse06": ["Here it lies within the valence band."]}], "u_by_charge_in_hse06_ev": {"+2": 1.12}, "states_in_hse06": [{"charge": "+3", "unpaired_electrons": 0, "carriers": "on or beside the defect", "lowest_of_the_charges_tried_at_fermi_levels": "below 0.66 eV", "formation_energy_in_r2scan_ev": -2.11, "correction_included_in_hse06_ev": 1.51, "bonds_of_the_added_Cu": "O at 1.82, O at 1.84, O at 1.84, O at 1.85 Å", "other_minima": [{"uncorrected_energy_over_this_in_hse06_ev": 0.35, "unpaired_electrons": 2, "carriers": "some trapped elsewhere in the film"}], "unpaired_electrons_tried_in_either_method": [0, 2], "starts": {"HSE06": 2, "r²SCAN": 19}, "largest_force_ev_per_angstrom": 0.008, "relaxed_positions_of_atoms_that_moved_over_0.15_angstrom": {"Ga2": [2.58, 9.62, 6.47], "Ga4": [5.26, 6.5, 0.93], "Ga7": [6.89, 3.82, 2.06], "Ga8": [4.3, 9.0, 3.33], "Ga9": [9.35, 0.37, 6.56], "Ga12": [2.9, 8.77, 0.89], "Ga15": [8.81, 8.4, 6.77], "In20": [4.56, 6.89, 5.72], "In22": [4.37, 4.19, 3.62], "In26": [7.66, 5.2, 6.16], "In27": [1.82, 4.87, 6.64], "O31": [5.84, 5.77, 9.97], "O33": [6.29, 5.85, 4.77], "O35": [2.98, 0.1, 7.94], "O37": [9.79, 6.88, 6.7], "O38": [8.99, 4.16, 5.01], "O39": [2.63, 9.06, 9.8], "O40": [5.11, -0.21, 4.22], "O41": [5.26, 5.8, 7.48], "O45": [9.04, 9.85, 7.9], "O46": [8.8, 7.11, 3.61], "O47": [5.46, 5.1, 2.09], "O49": [0.26, 6.86, 9.61], "O53": [-0.27, 6.07, 2.06], "O55": [0.78, 6.0, 5.21], "O56": [7.91, 5.63, 8.15], "O60": [9.26, 9.49, 5.35], "O63": [7.01, 2.92, 0.43], "O66": [7.49, 0.66, 5.86], "O70": [3.59, 6.26, -0.04], "O73": [2.87, 10.12, 2.24], "O74": [1.61, 7.71, 1.53], "O75": [8.45, 1.76, 2.72], "O78": [1.15, 8.8, 7.29], "O80": [2.85, 6.27, 7.88], "O82": [2.81, 3.41, 7.94], "O84": [4.61, 8.34, 1.51], "O85": [7.0, 8.13, 6.8], "O86": [6.08, 2.98, 3.46], "Zn91": [9.88, 5.05, 3.56], "Zn93": [7.41, 10.0, 8.91], "Zn94": [10.58, 3.2, 5.69], "Zn97": [8.62, 6.49, 1.52], "Zn98": [6.57, 7.11, 8.48], "Zn100": [7.34, 4.29, 9.55], "Zn102": [8.28, 1.38, 0.87], "Zn103": [10.18, 1.12, 3.28], "Zn104": [0.23, 7.72, 5.93], "Zn105": [1.82, 7.55, 8.79], "Cu106": [4.27, 5.91, 9.0]}}, {"charge": "+2", "unpaired_electrons": 1, "carriers": "on or beside the defect", "lowest_of_the_charges_tried_at_fermi_levels": "above 0.66 eV and below 1.79 eV", "formation_energy_in_r2scan_ev": -1.86, "correction_included_in_hse06_ev": 0.83, "bonds_of_the_added_Cu": "O at 1.86, O at 1.86, O at 1.90 Å", "atoms_with_most_spin": [{"atom": "Cu106", "spin": 0.7}, {"atom": "O80", "spin": 0.14, "from_the_added_atom_angstrom": 1.9, "bonds": "Zn at 1.89, Cu at 1.90, In at 2.10 Å"}], "unpaired_electrons_tried_in_either_method": [1], "starts": {"HSE06": 2, "r²SCAN": 15}, "largest_force_ev_per_angstrom": 0.024, "relaxed_positions_of_atoms_that_moved_over_0.15_angstrom": {"Ga1": [0.04, 7.23, 0.71], "Ga4": [5.38, 6.45, 0.9], "Ga7": [7.0, 3.71, 2.05], "Ga8": [4.32, 8.99, 3.35], "Ga12": [2.93, 8.72, 0.89], "In20": [4.5, 6.89, 5.77], "In26": [7.61, 5.17, 6.08], "In27": [1.81, 4.88, 6.58], "O31": [6.51, 5.88, 10.24], "O33": [6.23, 5.82, 4.7], "O37": [9.9, 6.98, 6.78], "O39": [2.62, 9.03, 9.79], "O40": [5.13, -0.21, 4.23], "O41": [5.29, 5.81, 7.49], "O47": [5.54, 5.02, 2.03], "O53": [-0.19, 6.02, 2.12], "O55": [0.76, 6.01, 5.18], "O70": [3.74, 6.22, 0.01], "O73": [2.88, 10.1, 2.22], "O74": [1.61, 7.71, 1.54], "O78": [1.11, 8.9, 7.28], "O80": [2.76, 6.45, 7.6], "O84": [4.62, 8.34, 1.55], "O85": [7.06, 8.16, 6.9], "O87": [6.89, 7.44, 1.78], "Zn91": [9.68, 5.36, 3.44], "Zn98": [6.59, 7.01, 8.51], "Zn104": [0.28, 7.74, 5.9], "Zn105": [1.74, 7.59, 8.72], "Cu106": [4.07, 5.98, 8.89]}}, {"charge": "+1", "unpaired_electrons": 0, "carriers": "on or beside the defect", "lowest_of_the_charges_tried_at_fermi_levels": "above 1.79 eV", "formation_energy_in_r2scan_ev": -0.93, "correction_included_in_hse06_ev": 0.31, "bonds_of_the_added_Cu": "O at 1.85, O at 1.86, Zn at 2.71 Å", "unpaired_electrons_tried_in_either_method": [0, 2], "starts": {"HSE06": 1, "r²SCAN": 14}, "largest_force_ev_per_angstrom": 0.036, "relaxed_positions_of_atoms_that_moved_over_0.15_angstrom": {"Ga1": [0.11, 7.22, 0.6], "Ga3": [3.91, 1.12, 4.61], "Ga4": [5.45, 6.52, 0.92], "Ga7": [6.97, 3.83, 2.01], "Ga9": [9.33, 0.39, 6.55], "Ga12": [3.03, 8.56, 0.83], "In26": [7.56, 5.15, 6.02], "O31": [6.58, 5.91, 10.28], "O33": [6.16, 5.91, 4.72], "O40": [5.09, -0.17, 4.28], "O41": [5.04, 5.9, 7.57], "O47": [5.53, 5.07, 2.03], "O48": [3.32, 7.66, 4.06], "O65": [5.98, 8.51, 4.21], "O66": [7.47, 0.66, 5.86], "O67": [0.43, 1.37, 8.04], "O69": [9.75, 9.81, 2.45], "O70": [3.69, 6.41, 0.22], "O73": [2.94, 10.06, 2.2], "O74": [1.56, 7.84, 1.54], "O75": [8.5, 1.63, 2.69], "O84": [4.75, 8.41, 1.53], "O86": [6.15, 2.98, 3.41], "O87": [7.0, 7.44, 1.8], "Zn100": [7.4, 4.26, 9.48], "Zn101": [1.3, 10.17, 3.41], "Zn103": [10.25, 1.09, 3.27], "Cu106": [4.05, 6.07, 9.13]}}, {"charge": "0", "unpaired_electrons": 1, "carriers": "some spread over the cell", "bonds_of_the_added_Cu": "O at 1.85, O at 1.86, Zn at 2.71 Å", "atoms_with_most_spin": [{"atom": "Cu106", "spin": 0.03}], "unpaired_electrons_tried_in_either_method": [1], "starts": {"HSE06": 2, "r²SCAN": 14}, "largest_force_ev_per_angstrom": 0.014, "relaxed_positions_of_atoms_that_moved_over_0.15_angstrom": {"Ga1": [0.1, 7.22, 0.6], "Ga3": [3.91, 1.13, 4.61], "Ga4": [5.45, 6.53, 0.92], "Ga7": [6.97, 3.83, 2.01], "Ga9": [9.35, 0.4, 6.57], "Ga12": [3.03, 8.55, 0.83], "In26": [7.55, 5.16, 6.02], "O31": [6.58, 5.9, 10.28], "O33": [6.14, 5.92, 4.71], "O40": [5.09, -0.16, 4.28], "O41": [5.05, 5.9, 7.57], "O46": [8.85, 7.08, 3.93], "O47": [5.52, 5.07, 2.02], "O48": [3.33, 7.66, 4.06], "O65": [6.01, 8.55, 4.18], "O66": [7.49, 0.66, 5.87], "O67": [0.39, 1.35, 8.01], "O69": [9.74, 9.81, 2.46], "O70": [3.68, 6.41, 0.22], "O73": [2.94, 10.05, 2.21], "O74": [1.55, 7.84, 1.54], "O75": [8.49, 1.62, 2.7], "O84": [4.75, 8.4, 1.52], "O85": [7.08, 8.16, 6.9], "O86": [6.15, 2.98, 3.41], "O87": [7.0, 7.43, 1.79], "Zn100": [7.39, 4.26, 9.47], "Zn101": [1.3, 10.17, 3.41], "Zn103": [10.25, 1.08, 3.27], "Cu106": [4.04, 6.07, 9.13]}}, {"charge": "−1", "unpaired_electrons": 0, "carriers": "some spread over the cell", "bonds_of_the_added_Cu": "O at 1.86, O at 1.87, Zn at 2.70 Å", "unpaired_electrons_tried_in_either_method": [0], "starts": {"HSE06": 2, "r²SCAN": 13}, "largest_force_ev_per_angstrom": 0.034, "relaxed_positions_of_atoms_that_moved_over_0.15_angstrom": {"Ga1": [0.1, 7.22, 0.62], "Ga3": [3.92, 1.13, 4.62], "Ga4": [5.46, 6.51, 0.93], "Ga7": [6.99, 3.81, 2.04], "Ga12": [3.04, 8.53, 0.83], "In26": [7.55, 5.16, 6.03], "O31": [6.57, 5.89, 10.28], "O33": [6.15, 5.94, 4.72], "O40": [5.1, -0.15, 4.29], "O41": [5.06, 5.9, 7.58], "O46": [8.86, 7.1, 3.95], "O47": [5.53, 5.04, 2.02], "O48": [3.35, 7.67, 4.07], "O65": [6.05, 8.59, 4.16], "O69": [9.72, 9.82, 2.47], "O70": [3.68, 6.42, 0.24], "O73": [2.95, 10.04, 2.21], "O74": [1.55, 7.84, 1.55], "O75": [8.5, 1.65, 2.7], "O84": [4.76, 8.4, 1.53], "O85": [7.09, 8.16, 6.9], "O86": [6.16, 2.98, 3.45], "O87": [7.01, 7.42, 1.79], "Zn101": [1.33, 10.16, 3.41], "Zn103": [10.26, 1.1, 3.28], "Cu106": [4.05, 6.07, 9.14]}}]}